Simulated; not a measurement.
{"formula": "PdPb2", "space_group": "I4/mcm", "property": "the elastic constants, and the bulk, shear and Young's moduli, in a hybrid", "method": {"name": "small strains in a hybrid, starting from the crystal as relaxed in HSEsol", "program": "dft", "run_in": "HSEsol", "as_run": ["The DFT code strained the relaxed crystal in HSEsol. Its stresses are corrected for a coarse k-mesh by runs of r²SCAN. r²SCAN has next to no gap there, so a second coarse mesh checks that correction."], "in_general": "The crystal is strained slightly along each independent direction, in the hybrid that relaxed it and its own magnetic order. Each cell's atoms are relaxed on a coarse k-mesh, and r²SCAN's change of stress on a fine one corrects for that, except in a magnetic or correlated insulator, or where a strain nearly closes r²SCAN's gap. The moduli are Hill's means at 0 K. The DFT code relaxes the crystal and each strained cell's atoms, and gives the stresses. Our own scripts combine them and fit the constants.", "caveats": ["Those differ slightly, which adds to the error of any difference between the runs, and can by itself fail a check."]}, "values": {"bulk_modulus_in_GPa": 84, "shear_modulus_in_GPa": 23, "Young's_modulus_in_GPa": 64}, "structure": {"cell": {"a": 6.776, "c": 5.91}, "sites": [["Pd", "4a", 0, 0, 0.25], ["Pb", "8h", 0.1633, 0.6633, 0]], "relaxed_in": "HSEsol", "starting_structure": "a measured one from the Crystallography Open Database"}, "notes_on_the_results": {"notes": ["The DFT code strained the relaxed crystal in HSEsol. Its stresses are corrected for a coarse k-mesh by runs of r²SCAN. r²SCAN has next to no gap there, so a second coarse mesh checks that correction.", "Elastic constants in GPa (atoms relaxed under strains of about 2%, x along a and y in the plane of a and b): C₁₁ = 134, C₁₂ = 63.9, C₁₃ = 61.8, C₃₃ = 113, C₄₄ = 15.8, C₆₆ = 26.8.", "A polycrystal, by Hill's mean: bulk modulus 83.5 GPa, shear modulus 23.3 GPa, Young's modulus 63.9 GPa, Poisson's ratio 0.37.", "With 216 k-points on the coarse mesh in place of 125, the bulk and shear moduli are 83.2 and 22.3 GPa, and single strains' stiffnesses move by up to 10%.", "Held at HSEsol's lattice and not its own, and with its atoms relaxed, r²SCAN gives a bulk modulus of 92.8 GPa and a shear modulus of 24.6 GPa."], "on_the_method": {"caveats": ["With 216 k-points on the coarse mesh in place of 125, the bulk and shear moduli are 83.2 and 22.3 GPa, and single strains' stiffnesses move by up to 10%."]}}, "run_times": {"this_calculation": ["r²SCAN relaxation in a fixed cell for the elastic constants, 5 runs (6 atoms, 12×12×12 k-mesh): from 15 s (3 steps) to 96 s (4 steps) on 16 vCPUs (AMD EPYC), summing to 3.5 min.", "HSEsol relaxation in a fixed cell for the elastic constants, 4 runs (6 atoms, 5×5×5 k-mesh): from 85 s (3 steps) to 2.4 min (4 steps) on 16 vCPUs (AMD EPYC), summing to 7.7 min.", "r²SCAN single point for the elastic constants, 8 runs (6 atoms): from 4 s (5×5×5 k-mesh) to 6 s (6×6×6 k-mesh) on 4 vCPUs (AMD EPYC), summing to 39 s.", "r²SCAN single point for the elastic constants, 4 runs (6 atoms, 12×12×12 k-mesh): 8 to 22 s each on 16 vCPUs, summing to 67 s.", "HSEsol single point for the elastic constants, 4 runs (6 atoms, 6×6×6 k-mesh): 48 to 72 s each on 16 vCPUs (AMD EPYC), summing to 3.9 min.", "Together these used 4.4 vCPU-hours."]}}